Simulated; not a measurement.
{"formula": "FeCoGa", "space_group": "I4mm", "property": "surface energy and work function", "of": {"face": "(1 0 1)", "terminations": ["Fe, with Ga at 0.88 Å beneath it as cut", "Co, with Ga at 0.90 Å beneath it as cut"]}, "method": {"name": "r²SCAN on a slab", "program": "dft", "known_error": "In our r²SCAN tests on four faces of Fe and Ni, work functions were 0.25 to 1.0 eV too low, and Fe's mean surface energy matched measurement; other magnets' are untested."}, "notes": ["The slab was started in the crystal's magnetic order, and no other was tried at the face.", "The surface stress is rough: in our test on one face of a metal, it went from 0.8 to 1.9 N/m with the mesh and the thickness.", "The moments are sizes, for each element's outermost atoms, however deep those lie. Each is within a sphere whose radius is about 0.4 of its atom's shortest bond, so a change in that bond at the face changes the value by that alone.", "The cut breaks 15.1 Co–Ga (2.53 Å), 15.1 Fe–Co (2.43 Å), 15.1 Fe–Ga (2.58 Å), 7.5 Co–Co (2.90 Å), 7.5 Fe–Fe (2.90 Å) and 7.5 Ga–Ga (2.90 Å) bonds per nm², for the two new faces together.", "The slab's two sides differ, so its energy and stress are their means, and any pair of numbers is in the order of the terminations.", "The slab is bare and stoichiometric. A learned potential (PET-OMat) chose its cut and starting positions, from which r²SCAN relaxed it, with its middle held. A reconstruction may have been missed, and no other thickness was tried.", "The remaining notes are on the crystal's structure and ground state.", "r²SCAN puts the magnetic metals Cr, Fe and Co too low in energy beside many of their compounds, so one that has been made can seem unstable, most of all where that element is among its competing phases.", "r²SCAN can give a metal moments that are too large, or that the real one lacks, and can choose the wrong order."], "values": {"mean_surface_energy_J_per_m2": 1.95, "work_function_eV": [4.12, 4.08], "mean_tensile_surface_stress_averaged_over_directions_N_per_m": 1.2, "outer_atoms_move_out_from_slab_middle_A": [{"Fe": -0.32}, {"Co": -0.14}], "moment_within_spheres_of_topmost_atoms_μB": [{"Fe": 2.93, "Co": 1.62}, {"Fe": 2.79, "Co": 1.87}], "their_moment_within_spheres_in_the_crystal_μB": [{"Fe": 2.84, "Co": 1.71}, {"Fe": 2.84, "Co": 1.71}]}, "structure": {"cell": {"a": 2.898, "c": 8.673}, "sites": [["Fe", "2a", 0, 0, 0], ["Co", "2a", 0, 0, 0.3504], ["Ga", "2a", 0, 0, 0.6798]], "relaxed_in": "r²SCAN", "starting_structure": "a calculated one from the Alexandria database", "slab": {"atoms": 24, "thickness_A": 11.0, "surface_cell": {"a": 2.9, "b": 9.14, "gamma": 90.0}}}, "ground_state": {"method": "r²SCAN", "program": "dft", "energy_above_hull_meV_per_atom": 93, "magnetic_order": "antiferromagnetic"}, "run_times": {"this_property": ["The learned potential PET-OMat, first guess at the structure, which DFT may not use (6 atoms): 9 s on 4 vCPUs (AMD EPYC).", "The learned potential PET-OMat, screening and relaxations of candidate slabs, 3 runs (at most 96 atoms): from 21 s (1 face) to 1.9 min (12 faces) on 16 vCPUs (AMD EPYC), summing to 2.9 min.", "r²SCAN relaxation in a fixed cell, 4 runs (spin-polarised, cell with vacuum): from 22 s (12 atoms, 169 k-points, 4 steps) to 80 s (24 atoms, 91 k-points, 5 steps) on 16 vCPUs, summing to 3.4 min.", "r²SCAN single point, 8 runs (spin-polarised): from 10 s (6 atoms, 2,888 k-points) to 3.1 min (24 atoms, 190 k-points, cell with vacuum) on 16 vCPUs, summing to 9.0 min.", "Together these used 4.1 vCPU-hours.", "These runs were for 4 cuts of its faces together."]}}